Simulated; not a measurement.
{"property": "segregation of a dopant, solute or vacancy to a planar fault", "host": "Au", "host_structure": "fcc", "fault": "intrinsic stacking fault on (1 1 1)", "guest": "Sc on a site of Au", "series": ["Guests on sites of Au at the intrinsic stacking fault on (1 1 1) in fcc Au"], "definition": "A segregation energy is that of the cell with the guest at a site, less that with it at the reference, 13.1 Å from the fault's middle. A negative one means that the fault binds the guest.", "method": "r²SCAN in VASP 6.6.1, with plane waves and PAW, in a fixed periodic cell of 132 sites, in which the faults lie 26 Å apart and the guest 10.1 Å from its images. The learned potential PET-MAD, which knows no charge, relaxed 15 starts, with the guest or its neighbours pushed off each site. r²SCAN relaxed every atom, from each ideal site, with no shake to break a start's symmetry. It took the PAW files Au and Sc_sv, and our own optimiser moved the atoms. Any Bader charges are critic2's, on VASP's grid, and any moments are within the PAW spheres. The plane waves had a cutoff of 350 eV, with Gaussian smearing of 0.2 eV, and energies are taken to zero width. It was relaxed on 4×4×1 k-points, and its energy is on 6×6×2. Each final structure was run with and without spin, on the coarser mesh, and the lower state kept. PBEsol and RPBE repeated the main sites as single points on r²SCAN's structures, at 350 and 350 eV. The structures were scaled by 0.989 for PBEsol and 1.017 for RPBE, which brings the pure host to that functional's own volume. There is no spin–orbit coupling, and no vibration or temperature. Neighbours are listed out to 3.56 Å, or to 1.22 times the nearest one's distance if that is more. The clean fault's and the perfect crystal's values are from smaller cells, with their own meshes and cutoffs.", "known_errors": "No segregation energy has been checked directly. The changes that they imply in an intrinsic fault's energy missed their check against four measured alloys of Cu and Ag, with 5 to 10% of solute: all fell, as measured, but the median error was 75% (8 mJ/m²), and the three of Cu fell too far. Wider or longer cells, or denser k-meshes, moved the energies of ten substitutional solutes in nonmagnetic elemental metals by 0.005 eV (5%) on average, and at most by 0.02. Larger cells weren't tried in compounds. A search with three times the starts and no symmetry changed one of 13 cases drawn at random, none of them an interstitial, by over 0.01 eV. That was Ni in TiN, by 0.06, which can leave its site in several directions. A metal's expansion is an estimate, corrected by the finer mesh's stress and a guessed stiffness, and can differ by 0.05 Å from its relaxed structure's. Any checks and tests that are quoted were made in another program, our DFT code, on like cells. On six nonmagnetic solutes in metals, the two programs' segregation energies differed on average by 0.005 eV (6%) in r²SCAN, and 0.006 (9%) in PBEsol and RPBE.", "segregation_energy_on_the_site_nearest_the_fault's_middle_eV": {"r2SCAN": 0.021, "PBEsol": 0.015, "RPBE": 0.015}, "agreement": "The methods agree on the sign. They span 0.006, or 35% of their mean size.", "lowest_site_near_the_fault": {"height_ang": -3.59, "segregation_energy_eV": {"r2SCAN": -0.006, "PBEsol": -0.008, "RPBE": -0.006}}, "sites": [{"height_ang": -1.2, "segregation_energy_eV": {"r2SCAN": 0.021, "PBEsol": 0.015, "RPBE": 0.015}, "r2SCAN": {"without_the_guest": {"stacking": "hexagonal", "neighbours_ang": "6 Au at 2.918, 3 Au at 2.926, 3 Au at 2.936"}, "neighbours_ang": "6 Au at 2.900, 6 Au at 2.917", "move_off_the_site_ang": 0.01, "bader_charge_e": 1.7, "segregation_on_the_coarser_mesh_eV": 0.002}}, {"height_ang": -3.59, "segregation_energy_eV": {"r2SCAN": -0.006, "PBEsol": -0.008, "RPBE": -0.006}, "r2SCAN": {"without_the_guest": {"stacking": "cubic", "neighbours_ang": "9 Au at 2.918, 3 Au at 2.926"}, "neighbours_ang": "6 Au at 2.899, 6 Au at 2.909", "move_off_the_site_ang": 0.01, "bader_charge_e": 1.7, "segregation_on_the_coarser_mesh_eV": -0.02}}, {"height_ang": -5.98, "segregation_energy_eV": {"r2SCAN": 0.004}, "r2SCAN": {"without_the_guest": {"stacking": "cubic", "neighbours_ang": "12 Au at 2.918"}, "neighbours_ang": "9 Au at 2.900, 3 Au at 2.907", "move_off_the_site_ang": 0.0, "bader_charge_e": 1.7, "segregation_on_the_coarser_mesh_eV": -0.004}}, {"height_ang": -10.74, "segregation_energy_eV": {"r2SCAN": 0.003}, "r2SCAN": {"without_the_guest": {"stacking": "cubic", "neighbours_ang": "12 Au at 2.918"}, "neighbours_ang": "6 Au at 2.899, 6 Au at 2.905", "move_off_the_site_ang": 0.0, "bader_charge_e": 1.7, "segregation_on_the_coarser_mesh_eV": 0.001}}, {"height_ang": -13.13, "role": "the reference", "stands_at_eV": 0.0, "r2SCAN": {"without_the_guest": {"stacking": "cubic", "neighbours_ang": "12 Au at 2.918"}, "neighbours_ang": "6 Au at 2.900, 6 Au at 2.906", "move_off_the_site_ang": 0.0, "bader_charge_e": 1.7}}], "change_in_the_fault's_energy_for_each_percent_of_those_sites_mJ_per_m2": {"about": "It's an estimate for dilute guests spread at random, with no segregation. One part sums the energies on the 6 atomic planes of Au nearest the fault, and is uncertain by about 0.7, from the reference alone. The other is from the fault's own stress, as each per cent changes the lattice by +0.038%, taken as alike along all axes.", "r2SCAN": 1.4, "its_parts": {"from_the_sites": 0.8, "from_the_lattice": 0.6}}, "relaxation_volume_at_the_reference_from_the_cell's_pressure_r2SCAN_ang3": 2.0, "clean_fault_r2SCAN": {"energy_mJ_per_m2": 30.9, "expansion_along_the_normal_ang": 0.04, "volume_for_each_site_ang3": 17.6}, "perfect_crystal_r2SCAN": {"space_group": "Fm-3m (225)", "unstrained_cell_to_which_the_indices_refer": {"a_ang": 4.127, "b_ang": 4.127, "c_ang": 4.127, "alpha": 90.0, "beta": 90.0, "gamma": 90.0}, "bulk_modulus_at_fixed_shape_and_sites_GPa": 155}, "structures_r2SCAN": {"about": "The atoms are those nearest the guest, in Å from it, with z along the fault's normal.", "cell_ang": [[8.754, -5.054, 0.0], [0.0, 10.108, 0.0], [0.0, 0.0, 26.255]], "at_a_height_of_-1.2_ang": ["Sc 0.000 0.000 0.000", "Au 1.452 2.511 -0.010", "Au 2.900 0.002 -0.010", "Au -1.448 -2.513 -0.010", "Au 1.448 -2.513 -0.010", "Au -2.900 0.002 -0.010", "Au -1.452 2.511 -0.010", "Au 1.453 0.839 2.384", "Au 0.000 -1.677 2.384", "Au -1.453 0.839 2.384", "Au 1.450 0.837 -2.390", "Au 0.000 -1.675 -2.390", "Au -1.450 0.837 -2.390", "Au -2.915 -1.683 2.401", "Au 2.915 -1.683 2.401", "Au 0.000 3.366 2.401", "Au -2.915 -1.683 -2.406", "Au 2.915 -1.683 -2.406", "Au 0.000 3.366 -2.406", "Au 0.000 0.000 4.793", "Au -4.375 -2.526 -0.010", "Au 0.000 5.052 -0.010", "Au 4.375 -2.526 -0.010", "Au 1.457 -4.218 2.399", "Au -2.924 3.371 2.399", "Au 1.456 -4.218 -2.408", "Au -2.925 3.370 -2.408", "Au -1.458 -0.842 -4.791", "Au 0.000 1.683 -4.791", "Au 1.458 -0.842 -4.791"], "at_the_reference": ["Sc 0.000 0.000 0.000", "Au 1.450 2.511 0.000", "Au 2.900 0.000 0.000", "Au -1.450 -2.511 0.000", "Au 1.450 -2.511 0.000", "Au -2.900 0.000 0.000", "Au -1.450 2.511 0.000", "Au 1.453 0.839 -2.372", "Au -1.453 -0.839 2.372", "Au 1.453 -0.839 2.372", "Au 0.000 -1.677 -2.372", "Au 0.000 1.677 2.372", "Au -1.453 0.839 -2.372", "Au 2.919 1.685 2.391", "Au -2.919 -1.685 -2.391", "Au 0.000 -3.370 2.391", "Au 2.919 -1.685 -2.391", "Au -2.919 1.685 2.391", "Au 0.000 3.370 -2.391", "Au -4.377 -2.527 0.000", "Au 0.000 5.054 0.000", "Au -4.377 2.527 0.000", "Au 2.923 -3.369 2.385", "Au 1.457 -4.216 -2.385", "Au -1.457 4.216 2.385", "Au -2.923 3.369 -2.385", "Au 1.457 0.841 4.771", "Au -1.457 -0.841 -4.771", "Au 0.000 -1.683 4.771", "Au 1.457 -0.841 -4.771"]}, "run_times": ["r²SCAN relaxation of the perfect crystal, in VASP (1 atoms): 424 s on 16 vCPUs (AMD EPYC).", "r²SCAN relaxation of a fault, with single points of it and of the perfect crystal, in VASP (11 atoms): 1,993 s on 32 vCPUs (AMD EPYC).", "a search of a guest's sites and forms on the learned potential PET-MAD (132 atoms): 49 s on 16 vCPUs (AMD EPYC).", "r²SCAN runs of the wide cell without a guest, in VASP, 2 runs (132 atoms): 3,467 to 7,513 s each on 32 vCPUs (AMD EPYC, Intel Xeon).", "r²SCAN relaxation and single point of a guest at one site, in VASP, 5 runs (132 atoms): 6,399 to 9,748 s each on 32 vCPUs (AMD EPYC).", "PBEsol search for the perfect crystal's volume, in VASP (1 atoms): 59 s on 16 vCPUs (Intel Xeon).", "PBEsol single points on r²SCAN's structures, in VASP, 3 runs (132 atoms): 3,515 to 5,424 s each on 32 vCPUs (AMD EPYC, Intel Xeon).", "RPBE search for the perfect crystal's volume, in VASP (1 atoms): 77 s on 16 vCPUs (Intel Xeon).", "RPBE single points on r²SCAN's structures, in VASP, 3 runs (132 atoms): 3,707 to 12,479 s each on 32 vCPUs (AMD EPYC)."]}